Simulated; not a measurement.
{"property": "core-level binding energies and their shifts (XPS)", "surface": "bare W(110)", "species": "Ta(NMe2)5 (pentakis(dimethylamido)tantalum), after a reaction on the surface. It is split into C8H24N4Ta (bonded to the surface's W) and C2H6N (bonded to the surface's W). Within the adsorbate 1 Ta–N bond opened.", "series": ["Core levels of the products of the adsorption of compounds of Ta on bare W(110), changing the ligands", "Core levels of the products of the adsorption of Ta(NMe2)5 on the close-packed faces of bare metals, changing the metal", "Core levels of the products of the adsorption of Ta(NMe2)5 on the metals, nitrides and oxides that meet in selective deposition, changing the surface"], "slab": "The slab was cut from the bulk crystal, with 4 atomic layers. The lowest 2 are held at the bulk's places. Here its cell has 64 W, Ta, 10 C, 5 N and 30 H in all, on 1.13 nm², which makes 0.88 of the added species per nm².", "definition": "A binding energy is the energy that takes one electron out of that atom's core shell, with the other electrons relaxed and the nuclei held, as in the main line of an X-ray photoelectron spectrum (XPS). It counts from the Fermi level. For a shift from a gas, the clean face's work function is added. A shift is this line less the other, so that a positive one is a higher binding energy. Its initial-state part is the change in the depth of the shell's Kohn–Sham level without a hole, and its final-state part is the rest, which is negative where the hole is better screened. Satellites, multiplets and vibrations are left out.", "method": "Plane-wave PAW DFT in VASP 6.6.1, in r²SCAN, RPBE and PBEsol, all on that one structure, with a cutoff of 450 eV, real-space projectors, Gaussian smearing of 0.15 eV, a Γ-centred 3×3 mesh, and the Coulomb kernel cut off across the vacuum. The PAW files are W_sv_GW, Ta_pv, C, N_GW and H. Each energy is the difference of two self-consistent total energies, with and without the hole (ΔSCF). The hole is spherical and has no spin, and the rest of the core is frozen. The runs have no spin. The electron goes to the Fermi level. Our own classical correction, for a charge and its mirror image with the calculated dipole, takes out the repulsion of the hole's periodic images. Charges are Bader's, from critic2, and count the hole's own. They're only a rough guide to a shift, since a hole makes its atom's basin swell, and the border between two atoms of one element moves easily. So a species' gain of Bader electrons overstates what the hole draws from the slab, most of all where its atom is bonded to the surface. A bond here is a distance within about 0.4 Å of the sum of two covalent radii.", "scale": "The calculation gives only differences, so each functional is made to match one measured line of each element, which no shift depends on: Ta 4f7/2 at 21.6 eV from the Fermi level in tantalum (as given by the X-Ray Data Booklet); N 1s at 405.52 eV in NH3 gas (as given by Jana and Herbert, 2023); C 1s at 290.84 eV in CH4 gas (as given by Wang and Chong, 2025); W 4f7/2 at 31.4 eV from the Fermi level in tungsten (as given by the X-Ray Data Booklet).", "known_errors": "Our lab check was on faces of metals, clean and with atoms or small molecules. r²SCAN missed 19 measured shifts of the substrate's own top atoms by 0.07 eV on average, or 20% of their mean size (RPBE by 0.06 eV and PBEsol by 0.06 eV), and by 0.1 at most, and had the right sign in 15 of the 15 of 0.2 eV or more. It missed 34 binding energies by 0.20 eV on average, or 0.05% (RPBE by 0.26 eV and PBEsol by 0.27 eV), and by 0.7 at most. In a change of those from one species or surface to another it missed by 0.29 eV, or 23% of the changes' mean size. That met our own marks. It had no case like this one, with such a species on this sort of substrate, so these values' errors may be larger. A transition metal's own line in a compound is less sure: r²SCAN missed 6 measured shifts of Ti, Cr, Fe and Co between gases by 0.45 eV on average, or 18% (HSE06 by 0.30 eV). The scale of Ta is set in a metallic crystal, and carries over to other materials less well. On such scales r²SCAN's binding energies of gases were off from measurements by -0.1 to +0.1 eV for Sn, -1.2 to -0.3 eV for Ti, -1.1 to -0.3 eV for Cr, +0.3 to +0.4 eV for Fe and +0.2 to +0.9 eV for Co (at most 0.3%), and no other element was tested. A distance between such a line and another element's has that error too, and shifts between like compounds should be surer. On the molecules by which we chose the PAW files, r²SCAN's shifts differed on average from those of all-electron PySCF, whose whole core relaxes, by 0.19 eV for Ta (6%; 3 molecules; 0.07 eV in the final-state part alone), 0.04 eV for N (1%; 8 molecules; 0.02 eV in the final-state part alone), 0.05 eV for C (1%; 10 molecules; 0.03 eV in the final-state part alone) and 0.07 eV for W (1%; 4 molecules; 0.03 eV in the final-state part alone). In tests on Al, Cu or Ru, a line moved by 0.02 eV on average and 0.07 at most with the holes twice as far apart, at the same coverage (6 holes, in PBEsol); by 0.01 eV on average and 0.02 at most with a finer k-mesh (6 holes, in PBEsol); by 0.04 eV on average and 0.14 at most with a cutoff of 600 eV and exact projectors (6 holes, in r²SCAN). At the top of a tall species the holes' distance moved one by 0.11 eV. No thicker slab of a metal was tested. No shift of a surface species from a free molecule was checked against measurements, and such a one also has the error of the face's vacuum level. The lines are for this coverage, and include the field of the species in the other cells. In three PBEsol tests outside metals, a quarter of the coverage moved a line by 0.14 to 0.37 eV, or 14 to 27% of the species' change to the vacuum level. A line also depends on its structure: bonds 0.02 Å shorter moved one molecule's Hf 4f by 0.22 eV.", "not_calculated": "The lines of 1 further sort of atom in or beside the species.", "substrate": {"about": "Its own lines are of a hole in a supercell of 64 atoms of the bulk crystal, at the slab's calculated lattice. The scales' crystals have lattices of their own, so even a pure metal's line can differ a little from the one that sets its scale.", "binding_energy_eV": {"W 4f7/2": {"r²SCAN": 31.39, "RPBE": 31.39, "PBEsol": 31.39}}, "clean_face's_work_function_eV": {"r²SCAN": 4.92, "RPBE": 4.68, "PBEsol": 4.92}, "work_function_with_the_species_in_r²SCAN_eV": 3.17}, "lines": [{"line": "Ta 4f7/2", "atom": "Ta1", "which_is": "Ta in C8H24N4Ta, bonded to 4 N, and to 2 W of the surface", "atoms_like_it_with_itself": 1, "bond_lengths_ang": {"N": [2.05, 2.17, 2.21, 2.41], "surface W": [2.69, 2.87]}, "height_over_the_clean_face's_outermost_heavy_atom_ang": 2.3, "binding_energy_eV": {"r²SCAN": 23.46, "RPBE": 23.28, "PBEsol": 23.22}, "shifts": [{"from": "free Ta(NMe2)5's Ta bonded to 5 N", "eV": {"r²SCAN": -1.0, "RPBE": -1.05, "PBEsol": -0.77}, "initial-state_part_in_r²SCAN_eV": 1.68, "final-state_part_in_r²SCAN_eV": -2.68}], "in_r²SCAN": {"bader_charge_without_and_with_the_hole_e": [1.77, 1.2], "species'_gain_of_bader_electrons_with_the_hole": 1.31, "correction_for_the_hole's_images_already_included_eV": 0.0}}, {"line": "N 1s", "atom": "N2", "which_is": "N in C2H6N, bonded to 2 C, and to 2 W of the surface", "atoms_like_it_with_itself": 1, "bond_lengths_ang": {"C": [1.47, 1.47], "surface W": [2.24, 2.28]}, "height_over_the_clean_face's_outermost_heavy_atom_ang": 1.7, "binding_energy_eV": {"r²SCAN": 398.94, "RPBE": 398.97, "PBEsol": 399.12}, "shifts": [{"from": "free Ta(NMe2)5's N bonded to 2 C and Ta (the mean of 5 such atoms, at 402.88 eV in r²SCAN, which lie from 402.74 to 403.32)", "eV": {"r²SCAN": 0.98, "RPBE": 0.82, "PBEsol": 0.99}, "initial-state_part_in_r²SCAN_eV": 3.18, "final-state_part_in_r²SCAN_eV": -2.2}], "in_r²SCAN": {"bader_charge_without_and_with_the_hole_e": [-1.27, -1.21], "species'_gain_of_bader_electrons_with_the_hole": 0.6, "correction_for_the_hole's_images_already_included_eV": -0.01}}, {"line": "C 1s", "atom": "C3", "which_is": "C in C8H24N4Ta, bonded to 3 H and N, and to W of the surface", "atoms_like_it_with_itself": 1, "bond_lengths_ang": {"H": [1.1, 1.1, 1.13], "N": [1.46], "surface W": [2.63]}, "height_over_the_clean_face's_outermost_heavy_atom_ang": 2.5, "binding_energy_eV": {"r²SCAN": 285.4, "RPBE": 285.38, "PBEsol": 285.38}, "shifts": [{"from": "free Ta(NMe2)5's C bonded to 3 H and N", "eV": {"r²SCAN": -0.35, "RPBE": -0.52, "PBEsol": -0.35}, "initial-state_part_in_r²SCAN_eV": 2.33, "final-state_part_in_r²SCAN_eV": -2.68}], "in_r²SCAN": {"bader_charge_without_and_with_the_hole_e": [0.19, -0.84], "species'_gain_of_bader_electrons_with_the_hole": 0.64, "correction_for_the_hole's_images_already_included_eV": -0.01}}, {"line": "N 1s", "atom": "N4", "which_is": "N in C8H24N4Ta, bonded to 2 C and Ta, and to W of the surface", "atoms_like_it_with_itself": 3, "bond_lengths_ang": {"C": [1.46, 1.48], "Ta": [2.21], "surface W": [2.4]}, "height_over_the_clean_face's_outermost_heavy_atom_ang": 2.5, "binding_energy_eV": {"r²SCAN": 398.59, "RPBE": 398.61, "PBEsol": 398.77}, "shifts": [{"from": "free Ta(NMe2)5's N bonded to 2 C and Ta (the mean of 5 such atoms, at 402.88 eV in r²SCAN, which lie from 402.74 to 403.32)", "eV": {"r²SCAN": 0.62, "RPBE": 0.46, "PBEsol": 0.64}, "initial-state_part_in_r²SCAN_eV": 2.68, "final-state_part_in_r²SCAN_eV": -2.06}], "in_r²SCAN": {"bader_charge_without_and_with_the_hole_e": [-1.23, -1.18], "species'_gain_of_bader_electrons_with_the_hole": 0.72, "range_of_the_like_atoms'_initial-state_shifts_from_this_one_eV": [-0.15, 0.29], "correction_for_the_hole's_images_already_included_eV": -0.02}}, {"line": "N 1s", "atom": "N5", "which_is": "N in C8H24N4Ta, bonded to 2 C and Ta", "atoms_like_it_with_itself": 1, "bond_lengths_ang": {"C": [1.44, 1.45], "Ta": [2.05]}, "height_over_the_clean_face's_outermost_heavy_atom_ang": 4.1, "doubt": "With a hole in every cell the work function is under 2 eV, so the species probably draws too many electrons. In one such test, putting the holes twice as far apart cut those by 30%, and the line by 0.11 eV. The hole draws much of an electron from the slab, although it lies over 4 Å above the surface. That state may be weak in a spectrum, whose main line would then lie higher.", "binding_energy_eV": {"r²SCAN": 398.04, "RPBE": 398.08, "PBEsol": 398.24}, "shifts": [{"from": "free Ta(NMe2)5's N bonded to 2 C and Ta (the mean of 5 such atoms, at 402.88 eV in r²SCAN, which lie from 402.74 to 403.32)", "eV": {"r²SCAN": 0.08, "RPBE": -0.07, "PBEsol": 0.1}, "initial-state_part_in_r²SCAN_eV": 1.7, "final-state_part_in_r²SCAN_eV": -1.62}], "in_r²SCAN": {"bader_charge_without_and_with_the_hole_e": [-1.27, -1.18], "species'_gain_of_bader_electrons_with_the_hole": 0.85, "correction_for_the_hole's_images_already_included_eV": -0.11}}, {"line": "C 1s", "atom": "C6", "which_is": "C in C2H6N, bonded to 3 H and N", "atoms_like_it_with_itself": 2, "bond_lengths_ang": {"H": [1.09, 1.1, 1.11], "N": [1.47]}, "height_over_the_clean_face's_outermost_heavy_atom_ang": 2.6, "binding_energy_eV": {"r²SCAN": 285.65, "RPBE": 285.6, "PBEsol": 285.59}, "shifts": [{"from": "free Ta(NMe2)5's C bonded to 3 H and N", "eV": {"r²SCAN": -0.11, "RPBE": -0.3, "PBEsol": -0.14}, "initial-state_part_in_r²SCAN_eV": 2.34, "final-state_part_in_r²SCAN_eV": -2.45}], "in_r²SCAN": {"bader_charge_without_and_with_the_hole_e": [0.33, -0.8], "species'_gain_of_bader_electrons_with_the_hole": 0.6, "range_of_the_like_atoms'_initial-state_shifts_from_this_one_eV": [0.0, 0.22], "correction_for_the_hole's_images_already_included_eV": -0.02}}, {"line": "C 1s", "atom": "C7", "which_is": "C in C8H24N4Ta, bonded to 3 H and N", "atoms_like_it_with_itself": 6, "bond_lengths_ang": {"H": [1.1, 1.1, 1.1], "N": [1.47]}, "height_over_the_clean_face's_outermost_heavy_atom_ang": 2.9, "binding_energy_eV": {"r²SCAN": 285.31, "RPBE": 285.29, "PBEsol": 285.27}, "shifts": [{"from": "free Ta(NMe2)5's C bonded to 3 H and N", "eV": {"r²SCAN": -0.44, "RPBE": -0.62, "PBEsol": -0.46}, "initial-state_part_in_r²SCAN_eV": 1.84, "final-state_part_in_r²SCAN_eV": -2.28}], "in_r²SCAN": {"bader_charge_without_and_with_the_hole_e": [0.25, -0.82], "species'_gain_of_bader_electrons_with_the_hole": 0.6, "range_of_the_like_atoms'_initial-state_shifts_from_this_one_eV": [-0.02, 0.14], "correction_for_the_hole's_images_already_included_eV": -0.02}}, {"line": "C 1s", "atom": "C8", "which_is": "C in C8H24N4Ta, bonded to 3 H and N", "atoms_like_it_with_itself": 1, "bond_lengths_ang": {"H": [1.1, 1.11, 1.12], "N": [1.46]}, "height_over_the_clean_face's_outermost_heavy_atom_ang": 2.6, "binding_energy_eV": {"r²SCAN": 285.58, "RPBE": 285.5, "PBEsol": 285.49}, "shifts": [{"from": "free Ta(NMe2)5's C bonded to 3 H and N", "eV": {"r²SCAN": -0.18, "RPBE": -0.4, "PBEsol": -0.24}, "initial-state_part_in_r²SCAN_eV": 2.53, "final-state_part_in_r²SCAN_eV": -2.71}], "in_r²SCAN": {"bader_charge_without_and_with_the_hole_e": [0.35, -0.75], "species'_gain_of_bader_electrons_with_the_hole": 0.61, "correction_for_the_hole's_images_already_included_eV": -0.01}}, {"line": "W 4f7/2", "atom": "W9", "which_is": "surface W bonded to H and 10 W, and to C of the species", "atoms_like_it_with_itself": 1, "bond_lengths_ang": {"H": [2.19], "W": "2.68 to 3.23", "species C": [2.63]}, "height_over_the_clean_face's_outermost_heavy_atom_ang": 0.0, "binding_energy_eV": {"r²SCAN": 31.17, "RPBE": 31.19, "PBEsol": 31.19}, "shifts": [{"from": "the substrate's own line", "eV": {"r²SCAN": -0.22, "RPBE": -0.21, "PBEsol": -0.2}, "initial-state_part_in_r²SCAN_eV": -0.07, "final-state_part_in_r²SCAN_eV": -0.15}], "in_r²SCAN": {"bader_charge_without_and_with_the_hole_e": [0.05, -0.53], "correction_for_the_hole's_images_already_included_eV": 0.0}}, {"line": "W 4f7/2", "atom": "W10", "which_is": "surface W bonded to H and 10 W", "atoms_like_it_with_itself": 3, "bond_lengths_ang": {"H": [2.21], "W": "2.66 to 3.17"}, "height_over_the_clean_face's_outermost_heavy_atom_ang": 0.0, "binding_energy_eV": {"r²SCAN": 31.09, "RPBE": 31.1, "PBEsol": 31.11}, "shifts": [{"from": "the substrate's own line", "eV": {"r²SCAN": -0.3, "RPBE": -0.29, "PBEsol": -0.28}, "initial-state_part_in_r²SCAN_eV": -0.15, "final-state_part_in_r²SCAN_eV": -0.15}], "in_r²SCAN": {"bader_charge_without_and_with_the_hole_e": [-0.03, -0.6], "range_of_the_like_atoms'_initial-state_shifts_from_this_one_eV": [-0.02, 0.05], "correction_for_the_hole's_images_already_included_eV": 0.0}}, {"line": "W 4f7/2", "atom": "W11", "which_is": "surface W bonded to 10 W, and to N and Ta of the species", "atoms_like_it_with_itself": 1, "bond_lengths_ang": {"W": "2.72 to 3.26", "species N": [2.26], "species Ta": [2.87]}, "height_over_the_clean_face's_outermost_heavy_atom_ang": 0.1, "binding_energy_eV": {"r²SCAN": 31.16, "RPBE": 31.17, "PBEsol": 31.18}, "shifts": [{"from": "the substrate's own line", "eV": {"r²SCAN": -0.23, "RPBE": -0.22, "PBEsol": -0.21}, "initial-state_part_in_r²SCAN_eV": -0.12, "final-state_part_in_r²SCAN_eV": -0.11}], "in_r²SCAN": {"bader_charge_without_and_with_the_hole_e": [0.17, -0.44], "correction_for_the_hole's_images_already_included_eV": 0.0}}, {"line": "W 4f7/2", "atom": "W12", "which_is": "surface W bonded to 10 W, and to N of the species", "atoms_like_it_with_itself": 4, "bond_lengths_ang": {"W": "2.70 to 3.17", "species N": [2.24]}, "height_over_the_clean_face's_outermost_heavy_atom_ang": 0.1, "binding_energy_eV": {"r²SCAN": 31.24, "RPBE": 31.23, "PBEsol": 31.24}, "shifts": [{"from": "the substrate's own line", "eV": {"r²SCAN": -0.15, "RPBE": -0.16, "PBEsol": -0.16}, "initial-state_part_in_r²SCAN_eV": 0.04, "final-state_part_in_r²SCAN_eV": -0.19}], "in_r²SCAN": {"bader_charge_without_and_with_the_hole_e": [0.2, -0.37], "range_of_the_like_atoms'_initial-state_shifts_from_this_one_eV": [0.0, 0.06], "correction_for_the_hole's_images_already_included_eV": 0.0}}], "agreement_of_the_functionals": {"shifts_whose_sign_they_agree_on": 11, "shifts_whose_sign_they_disagree_on": 0, "other_shifts_within_0.1_eV_of_zero_in_one_or_more": 1, "their_mean_span": "0.14 eV, or 35% of the shifts' mean size"}, "clean_face's_top_atoms'_binding_energies_in_r²SCAN_eV": ["W bonded to 10 W, 0.0 Å deep: 31.16", "W bonded to 14 W, 2.2 Å deep: 31.40"], "structure": {"about": "In Å, with z along the outward normal. The atoms with lines are numbered, and the rest of the species and the slab's nearest atoms follow.", "cell_ang": [[10.951, 0.0, 0.0], [-3.65, 10.325, 0.0], [0.0, 0.0, 23.0]], "atoms": ["Ta1 0.00 0.00 0.00", "N2 4.55 -5.35 -0.57", "C3 -0.45 -3.26 0.20", "N4 1.94 -1.02 0.23", "N5 0.40 0.85 1.82", "C6 5.52 -5.99 0.34", "C7 -3.34 1.12 0.61", "C8 3.26 -0.41 0.33", "W9 -0.09 -4.09 -2.27", "W10 3.57 1.10 -2.30", "W11 -1.06 -1.49 -2.21", "W12 5.38 -4.07 -2.21", "N -1.00 -1.93 0.02", "C -2.24 -1.94 0.81", "H -1.11 -4.02 -0.33", "H 0.59 -3.33 -0.16", "H -0.47 -3.61 1.24", "H -2.77 -1.00 0.73", "H -2.01 -2.13 1.87", "H -2.91 -2.73 0.45", "C -1.63 2.67 0.60", "N -1.99 1.35 0.06", "H -2.33 3.45 0.23", "H -0.61 2.94 0.31", "H -1.69 2.68 1.70", "H -3.32 0.96 1.70", "H -3.84 0.28 0.13", "H -3.96 2.01 0.42", "C 1.82 -1.89 1.43", "H 0.78 -2.02 1.72", "H 2.31 -1.40 2.28", "H 2.26 -2.87 1.30", "H 3.54 -0.19 1.37", "H 3.30 0.58 -0.17", "H 4.08 -1.07 -0.04", "C 3.64 -4.61 0.32", "H 2.78 -4.14 -0.20", "H 4.18 -3.81 0.84", "H 3.19 -5.28 1.07", "H 6.09 -5.23 0.89", "H 5.00 -6.65 1.04", "H 6.27 -6.63 -0.16", "C 1.61 1.43 2.35", "C -0.56 0.68 2.89", "H 2.32 1.67 1.56", "H 1.39 2.37 2.89", "H 2.11 0.77 3.08", "H -0.18 -0.02 3.66", "H -0.78 1.63 3.41", "H -1.50 0.28 2.52", "W 2.59 -3.97 -2.31", "W 6.38 -6.69 -2.31", "W -1.87 1.12 -2.12", "W 3.60 -6.57 -2.24", "W 4.49 -1.49 -2.29", "W 1.71 -1.41 -2.13", "W 0.85 -6.61 -2.31", "W 2.64 -0.18 -4.45", "W 4.49 2.40 -4.46", "W 8.08 -4.09 -2.35", "W -0.99 -5.36 -4.47", "W 0.83 1.16 -2.28", "W 6.32 1.10 -2.31", "W 4.47 -5.34 -4.44", "W 0.81 -2.75 -4.44", "W -1.90 -2.77 -4.46", "W -3.79 -1.51 -2.33", "W -0.09 -0.18 -4.44", "W 6.30 -2.75 -4.48", "W 5.39 -0.18 -4.46", "W 1.74 -5.34 -4.45", "W -2.80 -0.20 -4.45", "W 1.75 2.42 -4.47", "W -1.89 -6.64 -2.30"]}, "run_times": ["the ground state of a slab in VASP, in PBEsol and then RPBE and then r²SCAN (110 atoms): 8,138 s on 16 vCPUs (AMD EPYC).", "a core hole of a slab in VASP, in PBEsol and then RPBE and then r²SCAN, 12 runs (110 atoms): 3,766 to 17,239 s each on 16 vCPUs (AMD EPYC, Intel Xeon)."]}